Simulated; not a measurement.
{"formula": "RbGdCuSe3", "space_group": "Cmcm", "property": "Mössbauer parameters", "of": {"nucleus": "155Gd"}, "method": {"name": "r²SCAN+rVV10", "program": "dft", "known_error": "In our tests its isomer shifts missed 17 measured ones by 0.02 mm/s on average, of a range of 0.7."}, "notes": ["The parameters are for atoms at rest. Velocities are for the γ ray of 86.5 keV. The coupling is eQVzz, for the ground level's tabulated quadrupole moment Q of +1270 mb (Stone, IAEA, INDC(NDS)-0833, 2021).", "The isomer shift is against a source in SmPd₃, from the density at the nucleus by a straight line that is fitted to the measured shifts of 17 sites. Thirteen of those sites are in closely related silicides, and none is in an oxide. In our tests on three metals, Vzz was 0.4 to 1.6 times the measured one.", "Spin–orbit coupling is left out, which can move the gradients at and beside Gd. In our tests it moved some heavy elements' by next to nothing, and Bi's in Bi₂Se₃ by over half.", "The gradients are those of the magnetic state, whose order, uneven filling of the orbitals or slight distortion can give a site a gradient or an asymmetry that the structure's symmetry forbids."], "caution": "The crystal's structure or ground state is in some doubt; see the notes after the results.", "values": {"sites": {"Gd": {"isomer_shift_mm_per_s": 0.49, "quadrupole_coupling_mm_per_s": 2.08, "Vzz_1e21_V_per_m2": 4.73, "asymmetry": 0.09, "Vzz_axis": "at 24° to its shortest bond (to Se)"}}}, "structure": {"cell": {"a": 4.089, "b": 14.672, "c": 10.942}, "sites": [["Rb", "4c", 0, 0.2596, 0.25], ["Gd", "4a", 0, 0, 0], ["Cu", "4c", 0, 0.542, 0.25], ["Se", "4c", 0, 0.9482, 0.25], ["Se", "8f", 0, 0.3715, 0.5626]], "relaxed_in": "r²SCAN+rVV10", "starting_structure": "a calculated one from the Alexandria database"}, "ground_state": {"method": "r²SCAN+rVV10", "program": "dft", "energy_above_hull_meV_per_atom": 48, "magnetic_order": "antiferromagnetic"}, "notes_on_the_results": {"notes": ["No hyperfine field is given, since in our tests at Eu and Gd its contact part was 3 to 8 times the whole measured field.", "The remaining notes are on the crystal's structure and ground state.", "r²SCAN+rVV10 can choose the wrong magnetic order in a metal."]}, "run_times": {"this_property": ["r²SCAN+rVV10 single point with electric field gradients, 2 runs (24 atoms, spin-polarised): 2.5 min (144 k-points) and 2.6 min (264 k-points) on 16 vCPUs (Intel Xeon)."]}}